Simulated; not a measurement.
{"formula": "MnUF6·3H2O", "space_group": "C2/c", "property": "band gap", "method": {"name": "HSE06, without phonons or spin–orbit coupling", "program": "dft", "known_error": "We have no test on such magnets, and in our tests on four magnetic dioxides of actinides HSE06 missed the measured gap by 0.3 eV on average."}, "notes": ["The least direct gap is taken within one spin.", "HSE06's band edges were sought on its k-mesh, at points where the ground state's bands lie at or near their edges, and where its own levels pointed to a narrower gap. So a place that symmetry doesn't fix is usually taken from those bands, and is only rough.", "Excitations within a partly filled d shell can absorb light far below this gap.", "Spin–orbit coupling, which is left out, splits a partly filled f shell, and may change this gap markedly.", "Coordinates of k are in the reciprocal axes of the conventional cell.", "The remaining notes are on the crystal's structure and ground state.", "The ground state's moments on uranium are the spins alone, without the orbital moments that spin–orbit coupling brings. The real moments on uranium, and their order, may be quite different, or they may vanish.", "r²SCAN+U can choose the wrong magnetic order, or give one to a crystal that really has none."], "values": {"band_gap_eV": 3.54, "gap_type": "indirect, but nearly direct", "valence_top_at": "near k = (0, 0.48, 0)", "conduction_bottom_at": "zone-boundary point k = (0.5, 0.5, −0.5)", "least_direct_gap_eV": 3.55, "least_direct_gap_at": "near k = (0, 0.33, 0)", "band_gap_with_spin_orbit_eV": null, "sizes_of_the_largest_moments_within_atomic_spheres_μB": {"Mn": 4.25, "U": 1.71}}, "structure": {"cell": {"a": 12.261, "b": 6.976, "c": 8.084, "beta": 92.8}, "sites": [["Mn", "4c", 0.25, 0.25, 0], ["U", "4e", 0, 0.0205, 0.25], ["O", "4e", 0, 0.3804, 0.25], ["O", "8f", 0.1763, 0.4715, 0.5735], ["H", "8f", 0.056, 0.4594, 0.2024], ["H", "8f", 0.1394, 0.3669, 0.5135], ["H", "8f", 0.227, 0.4091, 0.6538], ["F", "8f", 0.0716, 0.1299, 0.5057], ["F", "8f", 0.1148, 0.2124, 0.8368], ["F", "8f", 0.1703, 0.1442, 0.2048]], "relaxed_in": "r²SCAN+U (U = 1.7 eV on Mn and 1 eV on uranium)", "starting_structure": "a measured one from the Crystallography Open Database"}, "ground_state": {"method": "r²SCAN+U", "program": "dft", "energy_above_hull_meV_per_atom": 0, "band_gap_eV": 1.9, "band_gap_with_spin_orbit_eV": 1.77, "magnetic_order": "ferromagnetic"}, "notes_on_the_results": {"notes": ["Both edges belong to the majority spin.", "HSE06 with spin–orbit coupling isn't set up here for magnets. The change that the coupling makes in r²SCAN+U would leave a gap of 3.41 eV, but what it does to this partly filled shell there needn't hold in HSE06."]}, "run_times": {"this_property": ["HSE06 single point with band energies, 2 runs (34 atoms, 3×3×3 k-mesh, bands at 8 k-points, spin-polarised): 9.3 to 9.6 min each on 16 vCPUs (AMD EPYC).", "PBEsol+U single point, 2 runs (34 atoms, 9 k-points, spin-polarised): 17 to 25 s each on 4 vCPUs (AMD EPYC).", "PBEsol+U search for the lowest filling of the orbitals (34 atoms, 9 k-points, spin-polarised, light settings): 66 s on 4 vCPUs (AMD EPYC).", "Together these used 5.2 vCPU-hours."]}}